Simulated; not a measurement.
{"formula": "Rb2Tl3Br5", "space_group": "C2/m", "property": "band gap", "method": {"name": "HSE06, without phonons or spin–orbit coupling, but for the values that name the coupling", "program": "dft", "known_error": "In our tests on ten halides of Tl or Pb, HSE06 without spin–orbit coupling missed the measured gap by 0.3 eV on average, either way."}, "notes": ["HSE06's band edges were sought on its k-mesh, at points where the ground state's bands lie at or near their edges, and where its own levels pointed to a narrower gap. So a place that symmetry doesn't fix is usually taken from those bands, and is only rough.", "The change that spin–orbit coupling makes to the gap is from HSE06 made self-consistent with it.", "In our tests on five halides of Tl or Pb, HSE06's gap with the coupling was 0.4 to 1.0 eV narrower than the measured one.", "Coordinates of k are in the reciprocal axes of the conventional cell."], "values": {"band_gap_eV": 3.36, "gap_type": "indirect", "valence_top_at": "near k = (0, 0.24, 0.5)", "conduction_bottom_at": "zone-boundary point k = (0.5, 0.5, 0)", "least_direct_gap_eV": 3.49, "least_direct_gap_at": "zone-boundary point k = (0.5, 0.5, 0)", "band_gap_with_spin_orbit_eV": 3.19, "least_direct_gap_with_spin_orbit_eV": 3.31}, "structure": {"cell": {"a": 17.311, "b": 4.462, "c": 12.097, "beta": 126.74}, "sites": [["Rb", "4i", 0.1652, 0, 0.7649], ["Tl", "2a", 0, 0, 0], ["Tl", "4i", 0.3885, 0, 0.634], ["Br", "2d", 0, 0.5, 0.5], ["Br", "4i", 0.2133, 0, 0.3025], ["Br", "4i", 0.3947, 0, 0.0761]], "relaxed_in": "r²SCAN+rVV10", "starting_structure": "a calculated one from the Alexandria database"}, "ground_state": {"method": "r²SCAN+rVV10", "program": "dft", "energy_above_hull_meV_per_atom": 51, "band_gap_eV": 2.8, "band_gap_with_spin_orbit_eV": 2.64, "magnetic_order": "none"}, "run_times": {"this_property": ["HSE06 single point with band energies, 2 runs (10 atoms): 13 s (16 k-points, bands at 3 k-points) and 20 s (30 k-points, bands at 6 k-points) on 16 vCPUs (Intel Xeon).", "HSE06+SOC single point with band energies (10 atoms, 16 k-points, bands at 3 k-points): 2.1 min on 16 vCPUs (Intel Xeon).", "Together these used 43 vCPU-minutes."]}}